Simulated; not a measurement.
{"formula": "C20S2F14", "space_group": "C2/m", "property": "spin–orbit splittings at the band edges", "method": {"name": "r²SCAN with spin–orbit coupling", "program": "dft", "known_error": "In our tests on 11 semiconductors with no atom heavier than tellurium, r²SCAN's split-off energies were typically 5% under the measured ones (in Carrier and Wei, arXiv:cond-mat/0403409), while its gaps are usually too narrow, and its spin splittings have had only one test against measurement (Sakano et al., arXiv:1205.3005)."}, "notes": ["The bands, and so the gap, were made self-consistent with spin–orbit coupling, with no atom moved.", "The crystal has an inversion, which with time reversal keeps every level twofold, so no band's spins are split.", "Coordinates of k are in the reciprocal axes of the conventional cell.", "The remaining notes are on the crystal's structure and ground state.", "In a crystal of molecules, the gap in r²SCAN+rVV10 was typically 35 to 45% narrower than by G₀W₀ in our tests."], "structure": {"cell": {"a": 7.717, "b": 6.298, "c": 17.525, "beta": 97.94}, "sites": [["C", "4i", 0.0123, 0, 0.1637], ["C", "4i", 0.0128, 0, 0.9195], ["C", "4i", 0.0467, 0, 0.7047], ["C", "4i", 0.106, 0, 0.7828], ["C", "4i", 0.1314, 0, 0.3247], ["C", "4i", 0.1503, 0, 0.0517], ["C", "4i", 0.1625, 0, 0.9738], ["C", "4i", 0.1811, 0, 0.4111], ["C", "4i", 0.1917, 0, 0.1933], ["C", "4i", 0.2494, 0, 0.2719], ["S", "4i", 0.33, 0, 0.1231], ["F", "4i", 0.1656, 0, 0.6564], ["F", "4i", 0.2789, 0, 0.8045], ["F", "4i", 0.3231, 0, 0.9528], ["F", "4i", 0.3535, 0, 0.4323], ["F", "4i", 0.4223, 0, 0.2941], ["F", "8j", 0.1148, 0.172, 0.4418]], "relaxed_in": "r²SCAN+rVV10", "starting_structure": "a measured one from the Crystallography Open Database"}, "values": {"r²SCAN_gap_without_the_coupling_eV": 2.1, "r²SCAN_gap_with_the_coupling_eV": 2.1, "valence_top_at": "zone-boundary point k = (0, 0, 0.5)", "conduction_bottom_at": "zone-boundary point k = (1, 0, 0)", "valence_spin_splitting_meV": 0, "valence_spin_splitting_coefficient_α_eV_Å": 0, "conduction_spin_splitting_meV": 0, "conduction_spin_splitting_coefficient_α_eV_Å": 0}, "ground_state": {"method": "r²SCAN+rVV10", "program": "dft", "energy_above_hull_meV_per_atom": 222, "magnetic_order": "none"}, "notes_on_the_results": {"notes": ["Without the coupling, neither edge is a threefold level that lies clear of the other bands, so no split-off energy is given."]}, "run_times": {"this_property": ["r²SCAN single point (36 atoms, 24 k-points): 14 s on 4 vCPUs (Intel Xeon).", "r²SCAN single point (36 atoms, 100 k-points): 10 s on 16 vCPUs (AMD EPYC).", "r²SCAN single point with band energies, 2 runs (36 atoms, 24 k-points): 10 s (bands at 21 k-points) and 13 s (bands at 64 k-points) on 16 vCPUs (AMD EPYC).", "r²SCAN+SOC single point with band energies (36 atoms, 24 k-points, with a search for the band edges over many further k-points): 25 s on 16 vCPUs (AMD EPYC).", "Together these used 16 vCPU-minutes."]}}